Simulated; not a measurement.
{"material": "amorphous Ti₀.₆Mg₀.₄O₁.₆ on GaN", "family": "amorphous insulators on GaN and silicon carbide", "design": {"channel": "GaN", "host": "Ti", "guest": "Mg", "share": 0.4, "nitrogen": 0}, "what": "one periodic stack of amorphous Ti₀.₆Mg₀.₄O₁.₆ and GaN(0001), with two interfaces", "formula": "Ga120Mg18Ti27H18N120O81", "method": "Quenched from the melt with the learned potential PET-MAD, and partly relaxed in r²SCAN with the channel's inner planes held. The barriers use this stack's line-up, HSE06 edges for the channel, and dielectric-dependent PBE0 edges for the vibrating glass. The channel is two mirrored halves, whose backs are capped with hydrogen and face each other across a gap.", "check_against_measurements": {"summary": "Barriers for holes were compared with 18 photoemission values from three groups, mostly of simple oxides on GaN. A change of insulator within one group's values was 0.63 eV off, against 1.03 eV for predicting no change, but among the metal oxides alone it was hardly better than predicting no change. Barriers for electrons failed the same check (1.6 eV off, no better than no change), and oxynitrides, the interface's own dipole and the other properties are unchecked.", "properties": {"barrier for holes": {"bar": "missed, with an error in a change of 0.63 eV, where 0.5 was allowed and predicting no change gives 1.03", "least_change_taken_as_resolved": "0.65 eV"}}, "failed": {"barrier for electrons": "an error in a change of 1.63 eV, against a bar of 0.50 and 1.60 for predicting no change"}}, "caveats": ["The hybrid's gaps of these glasses can miss those of real films by about 2 eV either way. Silica's is 9.9 eV against a measured 8.9 (Afanas'ev and Stesmans, 2000), and MgO's barriers on GaN are 2.3 eV for holes and 0.1 for electrons, against a measured 1.2 and 2.8 (Supardan and colleagues, 2019)."], "caution": "Some of these results are doubtful; see the notes after them.", "against_photoemission": "This very pair wasn't compared. In the check's TiO₂ on GaN, the insulator's conduction edge over the channel's valence edge is 0.53 eV above one group's measured value, and the barrier for holes is 0.34 eV above one group's measured value. This design may miss by another amount.", "quench_ps": 14.1, "barriers_ev": {"electrons": 0.624, "holes": 1.403}, "r2scan_gap_at_one_k_point_ev": 1.754, "largest_force_left_ev_angstrom": 0.412, "structure_from_learned_potential": {"lattice_angstrom": [[9.567, 5.524, 0.0], [-9.567, 5.524, 0.0], [0.0, 0.0, 45.71]], "sites_fractional": [["Ga", 0.0034, 0.5035, 0.6111], ["Ga", 0.1691, 0.835, 0.6136], ["Ga", 0.0043, 0.0052, 0.6149], ["Ga", 0.1677, 0.3368, 0.6156], ["Ga", 0.3351, 0.6691, 0.6132], ["Ga", 0.337, 0.1726, 0.6119], ["Ga", 0.501, 0.5014, 0.6122], ["Ga", 0.6696, 0.8356, 0.6114], ["Ga", 0.5025, 0.0001, 0.613], ["Ga", 0.6703, 0.3386, 0.6133], ["Ga", 0.8372, 0.669, 0.613], ["Ga", 0.8366, 0.1684, 0.6136], ["N", 0.1701, 0.6705, 0.5988], ["N", 0.336, 0.0026, 0.5999], ["N", 0.1681, 0.1702, 0.5999], ["N", 0.3335, 0.5021, 0.6], ["N", 0.5016, 0.834, 0.5989], ["N", 0.5042, 0.336, 0.5984], ["N", 0.6697, 0.6686, 0.5997], ["N", 0.8378, 0.0026, 0.5996], ["N", 0.6691, 0.1691, 0.6007], ["N", 0.8362, 0.5023, 0.5988], ["N", 0.0039, 0.8388, 0.6001], ["N", 0.0012, 0.3349, 0.5995], ["Ga", 0.1674, 0.6676, 0.5565], ["Ga", 0.3335, 0.0001, 0.557], ["Ga", 0.1663, 0.1671, 0.5573], ["Ga", 0.3326, 0.4998, 0.5572], ["Ga", 0.4998, 0.8332, 0.5565], ["Ga", 0.5007, 0.3335, 0.5563], ["Ga", 0.6672, 0.6666, 0.5567], ["Ga", 0.8347, 0.0007, 0.5569], ["Ga", 0.6672, 0.1672, 0.5573], ["Ga", 0.8334, 0.5001, 0.5564], ["Ga", 0.0008, 0.8346, 0.5572], ["Ga", 0.0005, 0.3332, 0.557], ["N", 0.0, 0.5, 0.543], ["N", 0.1667, 0.8333, 0.543], ["N", 0.0, 0.0, 0.543], ["N", 0.1667, 0.3333, 0.543], ["N", 0.3333, 0.6667, 0.543], ["N", 0.3333, 0.1667, 0.543], ["N", 0.5, 0.5, 0.543], ["N", 0.6667, 0.8333, 0.543], ["N", 0.5, 0.0, 0.543], ["N", 0.6667, 0.3333, 0.543], ["N", 0.8333, 0.6667, 0.543], ["N", 0.8333, 0.1667, 0.543], ["Ga", 0.0, 0.5, 0.5002], ["Ga", 0.1667, 0.8333, 0.5002], ["Ga", 0.0, 0.0, 0.5002], ["Ga", 0.1667, 0.3333, 0.5002], ["Ga", 0.3333, 0.6667, 0.5002], ["Ga", 0.3333, 0.1667, 0.5002], ["Ga", 0.5, 0.5, 0.5002], ["Ga", 0.6667, 0.8333, 0.5002], ["Ga", 0.5, 0.0, 0.5002], ["Ga", 0.6667, 0.3333, 0.5002], ["Ga", 0.8333, 0.6667, 0.5002], ["Ga", 0.8333, 0.1667, 0.5002], ["N", 0.1667, 0.6667, 0.4862], ["N", 0.3333, 1.0, 0.4862], ["N", 0.1667, 0.1667, 0.4862], ["N", 0.3333, 0.5, 0.4862], ["N", 0.5, 0.8333, 0.4862], ["N", 0.5, 0.3333, 0.4862], ["N", 0.6667, 0.6667, 0.4862], ["N", 0.8333, 1.0, 0.4862], ["N", 0.6667, 0.1667, 0.4862], ["N", 0.8333, 0.5, 0.4862], ["N", 0.0, 0.8333, 0.4862], ["N", 1.0, 0.3333, 0.4862], ["Ga", 0.1667, 0.6667, 0.4434], ["Ga", 0.3333, 1.0, 0.4434], ["Ga", 0.1667, 0.1667, 0.4434], ["Ga", 0.3333, 0.5, 0.4434], ["Ga", 0.5, 0.8333, 0.4434], ["Ga", 0.5, 0.3333, 0.4434], ["Ga", 0.6667, 0.6667, 0.4434], ["Ga", 0.8333, 1.0, 0.4434], ["Ga", 0.6667, 0.1667, 0.4434], ["Ga", 0.8333, 0.5, 0.4434], ["Ga", 0.0, 0.8333, 0.4434], ["Ga", 1.0, 0.3333, 0.4434], ["N", 0.0, 0.5, 0.4294], ["N", 0.1667, 0.8333, 0.4294], ["N", 0.0, 0.0, 0.4294], ["N", 0.1667, 0.3333, 0.4294], ["N", 0.3333, 0.6667, 0.4294], ["N", 0.3333, 0.1667, 0.4294], ["N", 0.5, 0.5, 0.4294], ["N", 0.6667, 0.8333, 0.4294], ["N", 0.5, 0.0, 0.4294], ["N", 0.6667, 0.3333, 0.4294], ["N", 0.8333, 0.6667, 0.4294], ["N", 0.8333, 0.1667, 0.4294], ["Ga", 0.0, 0.5, 0.3865], ["Ga", 0.1667, 0.8333, 0.3865], ["Ga", 0.0, 0.0, 0.3865], ["Ga", 0.1667, 0.3333, 0.3865], ["Ga", 0.3333, 0.6667, 0.3865], ["Ga", 0.3333, 0.1667, 0.3865], ["Ga", 0.5, 0.5, 0.3865], ["Ga", 0.6667, 0.8333, 0.3865], ["Ga", 0.5, 0.0, 0.3865], ["Ga", 0.6667, 0.3333, 0.3865], ["Ga", 0.8333, 0.6667, 0.3865], ["Ga", 0.8333, 0.1667, 0.3865], ["N", 0.1667, 0.6667, 0.3725], ["N", 0.3333, 1.0, 0.3725], ["N", 0.1667, 0.1667, 0.3725], ["N", 0.3333, 0.5, 0.3725], ["N", 0.5, 0.8333, 0.3725], ["N", 0.5, 0.3333, 0.3725], ["N", 0.6667, 0.6667, 0.3725], ["N", 0.8333, 1.0, 0.3725], ["N", 0.6667, 0.1667, 0.3725], ["N", 0.8333, 0.5, 0.3725], ["N", 0.0, 0.8333, 0.3725], ["N", 1.0, 0.3333, 0.3725], ["H", 0.3333, 1.0, 0.3502], ["H", 0.1667, 0.1667, 0.3502], ["H", 0.3333, 0.5, 0.3502], ["H", 0.5, 0.8333, 0.3502], ["H", 0.6667, 0.6667, 0.3502], ["H", 0.6667, 0.1667, 0.3502], ["H", 0.8333, 0.5, 0.3502], ["H", 0.0, 0.8333, 0.3502], ["H", 1.0, 0.3333, 0.3502], ["Ga", 0.9986, 0.5006, 0.0009], ["Ga", 0.1645, 0.8335, 0.9997], ["Ga", 0.9984, 0.9998, 0.0015], ["Ga", 0.1677, 0.3375, 0.0021], ["Ga", 0.334, 0.6677, 0.0006], ["Ga", 0.332, 0.1659, 0.0003], ["Ga", 0.5001, 0.5005, 0.9995], ["Ga", 0.6692, 0.8324, 0.9995], ["Ga", 0.4983, 0.0014, 0.9984], ["Ga", 0.663, 0.331, 0.9988], ["Ga", 0.8322, 0.6673, 0.9994], ["Ga", 0.8342, 0.166, 1.0], ["N", 0.1658, 0.6679, 0.0143], ["N", 0.3318, 0.9989, 0.0141], ["N", 0.1666, 0.1682, 0.0144], ["N", 0.3356, 0.5036, 0.0151], ["N", 0.5019, 0.8363, 0.0127], ["N", 0.4992, 0.3307, 0.0143], ["N", 0.6667, 0.6655, 0.0145], ["N", 0.833, 0.0008, 0.0148], ["N", 0.6659, 0.1659, 0.013], ["N", 0.8293, 0.4979, 0.0133], ["N", 0.9984, 0.8327, 0.0143], ["N", 0.9987, 0.3343, 0.0149], ["Ga", 0.1667, 0.667, 0.0567], ["Ga", 0.3333, 0.9998, 0.0565], ["Ga", 0.1671, 0.1669, 0.057], ["Ga", 0.3345, 0.5009, 0.0571], ["Ga", 0.5008, 0.8342, 0.056], ["Ga", 0.5002, 0.3331, 0.0565], ["Ga", 0.6667, 0.6663, 0.0566], ["Ga", 0.8331, 0.0001, 0.0569], ["Ga", 0.6664, 0.1667, 0.0561], ["Ga", 0.8323, 0.4996, 0.0563], ["Ga", 0.9997, 0.8328, 0.0568], ["Ga", 0.9996, 0.3334, 0.0571], ["N", 0.0, 0.5, 0.0708], ["N", 0.1667, 0.8333, 0.0708], ["N", 0.0, 0.0, 0.0708], ["N", 0.1667, 0.3333, 0.0708], ["N", 0.3333, 0.6667, 0.0708], ["N", 0.3333, 0.1667, 0.0708], ["N", 0.5, 0.5, 0.0708], ["N", 0.6667, 0.8333, 0.0708], ["N", 0.5, 0.0, 0.0708], ["N", 0.6667, 0.3333, 0.0708], ["N", 0.8333, 0.6667, 0.0708], ["N", 0.8333, 0.1667, 0.0708], ["Ga", 0.0, 0.5, 0.1136], ["Ga", 0.1667, 0.8333, 0.1136], ["Ga", 0.0, 0.0, 0.1136], ["Ga", 0.1667, 0.3333, 0.1136], ["Ga", 0.3333, 0.6667, 0.1136], ["Ga", 0.3333, 0.1667, 0.1136], ["Ga", 0.5, 0.5, 0.1136], ["Ga", 0.6667, 0.8333, 0.1136], ["Ga", 0.5, 0.0, 0.1136], ["Ga", 0.6667, 0.3333, 0.1136], ["Ga", 0.8333, 0.6667, 0.1136], ["Ga", 0.8333, 0.1667, 0.1136], ["N", 0.1667, 0.6667, 0.1276], ["N", 0.3333, 1.0, 0.1276], ["N", 0.1667, 0.1667, 0.1276], ["N", 0.3333, 0.5, 0.1276], ["N", 0.5, 0.8333, 0.1276], ["N", 0.5, 0.3333, 0.1276], ["N", 0.6667, 0.6667, 0.1276], ["N", 0.8333, 1.0, 0.1276], ["N", 0.6667, 0.1667, 0.1276], ["N", 0.8333, 0.5, 0.1276], ["N", 0.0, 0.8333, 0.1276], ["N", 1.0, 0.3333, 0.1276], ["Ga", 0.1667, 0.6667, 0.1705], ["Ga", 0.3333, 1.0, 0.1705], ["Ga", 0.1667, 0.1667, 0.1705], ["Ga", 0.3333, 0.5, 0.1705], ["Ga", 0.5, 0.8333, 0.1705], ["Ga", 0.5, 0.3333, 0.1705], ["Ga", 0.6667, 0.6667, 0.1705], ["Ga", 0.8333, 1.0, 0.1705], ["Ga", 0.6667, 0.1667, 0.1705], ["Ga", 0.8333, 0.5, 0.1705], ["Ga", 0.0, 0.8333, 0.1705], ["Ga", 1.0, 0.3333, 0.1705], ["N", 0.0, 0.5, 0.1845], ["N", 0.1667, 0.8333, 0.1845], ["N", 0.0, 0.0, 0.1845], ["N", 0.1667, 0.3333, 0.1845], ["N", 0.3333, 0.6667, 0.1845], ["N", 0.3333, 0.1667, 0.1845], ["N", 0.5, 0.5, 0.1845], ["N", 0.6667, 0.8333, 0.1845], ["N", 0.5, 0.0, 0.1845], ["N", 0.6667, 0.3333, 0.1845], ["N", 0.8333, 0.6667, 0.1845], ["N", 0.8333, 0.1667, 0.1845], ["Ga", 0.0, 0.5, 0.2273], ["Ga", 0.1667, 0.8333, 0.2273], ["Ga", 0.0, 0.0, 0.2273], ["Ga", 0.1667, 0.3333, 0.2273], ["Ga", 0.3333, 0.6667, 0.2273], ["Ga", 0.3333, 0.1667, 0.2273], ["Ga", 0.5, 0.5, 0.2273], ["Ga", 0.6667, 0.8333, 0.2273], ["Ga", 0.5, 0.0, 0.2273], ["Ga", 0.6667, 0.3333, 0.2273], ["Ga", 0.8333, 0.6667, 0.2273], ["Ga", 0.8333, 0.1667, 0.2273], ["N", 0.1667, 0.6667, 0.2413], ["N", 0.3333, 1.0, 0.2413], ["N", 0.1667, 0.1667, 0.2413], ["N", 0.3333, 0.5, 0.2413], ["N", 0.5, 0.8333, 0.2413], ["N", 0.5, 0.3333, 0.2413], ["N", 0.6667, 0.6667, 0.2413], ["N", 0.8333, 1.0, 0.2413], ["N", 0.6667, 0.1667, 0.2413], ["N", 0.8333, 0.5, 0.2413], ["N", 0.0, 0.8333, 0.2413], ["N", 1.0, 0.3333, 0.2413], ["H", 0.3333, 1.0, 0.2636], ["H", 0.1667, 0.1667, 0.2636], ["H", 0.3333, 0.5, 0.2636], ["H", 0.5, 0.8333, 0.2636], ["H", 0.6667, 0.6667, 0.2636], ["H", 0.6667, 0.1667, 0.2636], ["H", 0.8333, 0.5, 0.2636], ["H", 0.0, 0.8333, 0.2636], ["H", 1.0, 0.3333, 0.2636], ["Ti", 0.1663, 0.6605, 0.674], ["O", 0.4186, 0.8499, 0.893], ["Mg", 0.3264, 0.3381, 0.94], ["O", 0.1302, 0.7879, 0.8096], ["Mg", 0.3431, 0.6399, 0.7241], ["O", 0.3436, 0.8165, 0.7037], ["O", 0.6777, 0.5208, 0.6978], ["Mg", 0.1764, 0.4405, 0.7838], ["O", 0.1441, 0.6527, 0.9186], ["O", 0.6692, 0.9923, 0.6952], ["O", 0.5059, 0.1932, 0.6967], ["O", 0.6005, 0.4801, 0.8075], ["Ti", 0.4115, 0.9992, 0.8808], ["Ti", 0.8075, 0.8138, 0.9332], ["Ti", 0.4602, 0.766, 0.7927], ["Ti", 0.6467, 0.625, 0.8318], ["Ti", 0.1993, 0.2055, 0.8356], ["O", 0.6654, 0.2114, 0.7906], ["Mg", 0.3871, 0.6615, 0.8803], ["O", 0.2722, 0.4898, 0.9096], ["O", 0.1763, 0.8333, 0.6546], ["O", 0.0067, 0.8346, 0.9162], ["Ti", 0.1515, 0.0025, 0.9343], ["O", 0.8622, 0.6672, 0.6525], ["O", 0.8412, 0.6641, 0.9587], ["O", 0.0717, 0.5059, 0.8075], ["O", 0.925, 0.3696, 0.8711], ["Ti", 0.8485, 0.4813, 0.8657], ["O", 0.0693, 0.0281, 0.829], ["O", 0.3448, 0.1823, 0.6525], ["O", 0.4963, 0.4795, 0.961], ["O", 0.0077, 0.322, 0.9191], ["Mg", 0.5822, 0.2981, 0.8266], ["O", 0.0045, 0.6459, 0.8568], ["Ti", 0.6781, 0.689, 0.7105], ["O", 0.3466, 0.7306, 0.8252], ["O", 0.285, 0.0883, 0.8008], ["O", 0.8519, 0.1746, 0.96], ["Mg", 0.8667, 0.3887, 0.794], ["O", 0.3829, 0.2792, 0.8507], ["Mg", 0.0081, 0.3468, 0.6767], ["O", 0.6183, 0.9136, 0.7693], ["O", 0.6994, 0.8253, 0.961], ["Mg", 0.843, 0.3367, 0.9376], ["O", 0.6806, 0.3661, 0.6539], ["O", 0.5268, 0.3416, 0.7502], ["O", 0.2071, 0.9751, 0.7034], ["O", 0.477, 0.0119, 0.9579], ["O", 0.6582, 0.467, 0.8648], ["O", 0.314, 0.6674, 0.9602], ["Ti", 0.839, 0.0155, 0.6777], ["Ti", 0.5243, 0.8493, 0.6748], ["O", 0.6951, 0.6732, 0.9122], ["Ti", 0.9932, 0.6629, 0.932], ["O", 0.12, 0.268, 0.861], ["O", 0.5198, 0.7019, 0.7025], ["O", 0.4935, 0.9812, 0.6538], ["Mg", 0.3197, 0.8323, 0.936], ["Mg", 0.3524, 0.0222, 0.6709], ["O", 0.829, 0.7339, 0.8313], ["O", 0.5644, 0.1505, 0.9027], ["O", 0.242, 0.9138, 0.8566], ["O", 0.3578, 0.3114, 0.7015], ["Mg", 0.7695, 0.8599, 0.7767], ["Mg", 0.0078, 0.8367, 0.6775], ["Ti", 0.4884, 0.4189, 0.8774], ["O", 0.8475, 0.1599, 0.6542], ["O", 0.6032, 0.7384, 0.8071], ["Mg", 0.1853, 0.1934, 0.6749], ["O", 0.499, 0.5829, 0.8624], ["Ti", 0.9109, 0.1862, 0.7426], ["O", 0.9988, 0.5025, 0.9602], ["Mg", 0.6565, 0.5038, 0.9368], ["Mg", 0.6839, 0.1907, 0.698], ["O", 0.8312, 0.8471, 0.6977], ["Ti", 0.3305, 0.9751, 0.8195], ["Ti", 0.9722, 0.1387, 0.9353], ["O", 0.7356, 0.1566, 0.739], ["O", 0.1502, 0.3262, 0.6549], ["Ti", 0.1133, 0.08, 0.7813], ["O", 0.1974, 0.5591, 0.8636], ["O", 0.4242, 0.0484, 0.7441], ["O", 0.8747, 0.548, 0.768], ["O", 0.0215, 0.5165, 0.6521], ["O", 0.6551, 0.3143, 0.9566], ["O", 0.3087, 0.0099, 0.9141], ["O", 0.1775, 0.3607, 0.9621], ["Ti", 0.0893, 0.3871, 0.8818], ["O", 0.3442, 0.6205, 0.7673], ["O", 0.1571, 0.838, 0.9593], ["Ti", 0.5823, 0.0638, 0.7681], ["O", 0.9635, 0.163, 0.7042], ["O", 0.0037, 0.0092, 0.6568], ["O", 0.7896, 0.4056, 0.8303], ["O", 0.8577, 0.3807, 0.6984], ["O", 0.6668, 0.8558, 0.652], ["O", 0.4766, 0.3434, 0.9134], ["Ti", 0.503, 0.3539, 0.6751], ["Ti", 0.2703, 0.8952, 0.7284], ["O", 0.2128, 0.1374, 0.7493], ["O", 0.486, 0.0894, 0.8424], ["Ti", 0.0145, 0.7314, 0.778], ["O", 0.9817, 0.8738, 0.7742], ["O", 0.4247, 0.9271, 0.7909], ["O", 0.1776, 0.2683, 0.7987], ["O", 0.1503, 0.1558, 0.9195], ["O", 0.496, 0.4776, 0.6517], ["O", 0.849, 0.5087, 0.9126], ["O", 0.0046, 0.0048, 0.9608], ["Mg", 0.6722, 0.5109, 0.7679], ["O", 0.3246, 0.1584, 0.9594], ["Ti", 0.3987, 0.2102, 0.7309], ["Ti", 0.4905, 0.1639, 0.9364], ["Ti", 0.1527, 0.6413, 0.834], ["O", 0.1373, 0.7434, 0.7495], ["O", 0.6976, 0.6875, 0.749], ["Ti", 0.8293, 0.5181, 0.6778], ["Ti", 0.1773, 0.5121, 0.9407], ["Mg", 0.9943, 0.5226, 0.7303], ["O", 0.9993, 0.6593, 0.697], ["Mg", 0.0274, 0.8369, 0.8455], ["O", 0.1577, 0.5398, 0.7036], ["O", 0.9302, 0.0723, 0.7683], ["O", 0.8592, 0.9965, 0.9143], ["O", 0.3335, 0.6917, 0.6541], ["O", 0.0063, 0.3666, 0.7562]]}, "structure_after_r2scan": {"lattice_angstrom": [[9.567, 5.524, 0.0], [-9.567, 5.524, 0.0], [0.0, 0.0, 45.71]], "sites_fractional": [["Ga", 0.0004, 0.5009, 0.6113], ["Ga", 0.1675, 0.8343, 0.6151], ["Ga", 0.0027, 0.0026, 0.6152], ["Ga", 0.166, 0.3358, 0.6156], ["Ga", 0.3326, 0.6676, 0.6142], ["Ga", 0.3347, 0.1703, 0.6127], ["Ga", 0.499, 0.4996, 0.6125], ["Ga", 0.6679, 0.834, 0.6125], ["Ga", 0.5007, 0.9977, 0.6143], ["Ga", 0.6685, 0.3372, 0.6131], ["Ga", 0.8352, 0.6661, 0.6135], ["Ga", 0.8352, 0.1657, 0.6137], ["N", 0.1678, 0.6697, 0.5995], ["N", 0.3346, 0.0005, 0.6005], ["N", 0.1664, 0.1688, 0.6001], ["N", 0.332, 0.5018, 0.6001], ["N", 0.5002, 0.8325, 0.5996], ["N", 0.5016, 0.3339, 0.5986], ["N", 0.6685, 0.6673, 0.6], ["N", 0.836, 0.9998, 0.5997], ["N", 0.6672, 0.1667, 0.601], ["N", 0.8347, 0.5009, 0.5985], ["N", 0.0026, 0.8364, 0.6005], ["N", 0.9992, 0.3333, 0.5995], ["Ga", 0.1674, 0.6678, 0.557], ["Ga", 0.3333, 0.9998, 0.5575], ["Ga", 0.1662, 0.167, 0.5575], ["Ga", 0.3324, 0.5, 0.5574], ["Ga", 0.4996, 0.833, 0.557], ["Ga", 0.5002, 0.3332, 0.5565], ["Ga", 0.6671, 0.6667, 0.5571], ["Ga", 0.8344, 0.0002, 0.5571], ["Ga", 0.6667, 0.1666, 0.5575], ["Ga", 0.8334, 0.5002, 0.5564], ["Ga", 0.0008, 0.8343, 0.5576], ["Ga", 0.0003, 0.3331, 0.557], ["N", 0.0, 0.5, 0.543], ["N", 0.1667, 0.8333, 0.543], ["N", 0.0, 0.0, 0.543], ["N", 0.1667, 0.3333, 0.543], ["N", 0.3333, 0.6667, 0.543], ["N", 0.3333, 0.1667, 0.543], ["N", 0.5, 0.5, 0.543], ["N", 0.6667, 0.8333, 0.543], ["N", 0.5, 0.0, 0.543], ["N", 0.6667, 0.3333, 0.543], ["N", 0.8333, 0.6667, 0.543], ["N", 0.8333, 0.1667, 0.543], ["Ga", 0.0, 0.5, 0.5002], ["Ga", 0.1667, 0.8333, 0.5002], ["Ga", 0.0, 0.0, 0.5002], ["Ga", 0.1667, 0.3333, 0.5002], ["Ga", 0.3333, 0.6667, 0.5002], ["Ga", 0.3333, 0.1667, 0.5002], ["Ga", 0.5, 0.5, 0.5002], ["Ga", 0.6667, 0.8333, 0.5002], ["Ga", 0.5, 0.0, 0.5002], ["Ga", 0.6667, 0.3333, 0.5002], ["Ga", 0.8333, 0.6667, 0.5002], ["Ga", 0.8333, 0.1667, 0.5002], ["N", 0.1667, 0.6667, 0.4862], ["N", 0.3333, 1.0, 0.4862], ["N", 0.1667, 0.1667, 0.4862], ["N", 0.3333, 0.5, 0.4862], ["N", 0.5, 0.8333, 0.4862], ["N", 0.5, 0.3333, 0.4862], ["N", 0.6667, 0.6667, 0.4862], ["N", 0.8333, 1.0, 0.4862], ["N", 0.6667, 0.1667, 0.4862], ["N", 0.8333, 0.5, 0.4862], ["N", 0.0, 0.8333, 0.4862], ["N", 1.0, 0.3333, 0.4862], ["Ga", 0.1667, 0.6667, 0.4434], ["Ga", 0.3333, 1.0, 0.4434], ["Ga", 0.1667, 0.1667, 0.4434], ["Ga", 0.3333, 0.5, 0.4434], ["Ga", 0.5, 0.8333, 0.4434], ["Ga", 0.5, 0.3333, 0.4434], ["Ga", 0.6667, 0.6667, 0.4434], ["Ga", 0.8333, 1.0, 0.4434], ["Ga", 0.6667, 0.1667, 0.4434], ["Ga", 0.8333, 0.5, 0.4434], ["Ga", 0.0, 0.8333, 0.4434], ["Ga", 1.0, 0.3333, 0.4434], ["N", 0.0, 0.5, 0.4294], ["N", 0.1667, 0.8333, 0.4294], ["N", 0.0, 0.0, 0.4294], ["N", 0.1667, 0.3333, 0.4294], ["N", 0.3333, 0.6667, 0.4294], ["N", 0.3333, 0.1667, 0.4294], ["N", 0.5, 0.5, 0.4294], ["N", 0.6667, 0.8333, 0.4294], ["N", 0.5, 0.0, 0.4294], ["N", 0.6667, 0.3333, 0.4294], ["N", 0.8333, 0.6667, 0.4294], ["N", 0.8333, 0.1667, 0.4294], ["Ga", 0.0, 0.5, 0.3865], ["Ga", 0.1667, 0.8333, 0.3865], ["Ga", 0.0, 0.0, 0.3865], ["Ga", 0.1667, 0.3333, 0.3865], ["Ga", 0.3333, 0.6667, 0.3865], ["Ga", 0.3333, 0.1667, 0.3865], ["Ga", 0.5, 0.5, 0.3865], ["Ga", 0.6667, 0.8333, 0.3865], ["Ga", 0.5, 0.0, 0.3865], ["Ga", 0.6667, 0.3333, 0.3865], ["Ga", 0.8333, 0.6667, 0.3865], ["Ga", 0.8333, 0.1667, 0.3865], ["N", 0.1667, 0.6667, 0.3725], ["N", 0.3333, 1.0, 0.3725], ["N", 0.1667, 0.1667, 0.3725], ["N", 0.3333, 0.5, 0.3725], ["N", 0.5, 0.8333, 0.3725], ["N", 0.5, 0.3333, 0.3725], ["N", 0.6667, 0.6667, 0.3725], ["N", 0.8333, 1.0, 0.3725], ["N", 0.6667, 0.1667, 0.3725], ["N", 0.8333, 0.5, 0.3725], ["N", 0.0, 0.8333, 0.3725], ["N", 1.0, 0.3333, 0.3725], ["H", 0.3333, 1.0, 0.3502], ["H", 0.1667, 0.1667, 0.3502], ["H", 0.3333, 0.5, 0.3502], ["H", 0.5, 0.8333, 0.3502], ["H", 0.6667, 0.6667, 0.3502], ["H", 0.6667, 0.1667, 0.3502], ["H", 0.8333, 0.5, 0.3502], ["H", 0.0, 0.8333, 0.3502], ["H", 1.0, 0.3333, 0.3502], ["Ga", 0.9981, 0.4993, 0.0012], ["Ga", 0.1633, 0.8319, 0.9997], ["Ga", 0.9984, 0.9993, 0.0015], ["Ga", 0.1674, 0.3366, 0.0023], ["Ga", 0.3331, 0.6668, 0.0009], ["Ga", 0.332, 0.1645, 0.9999], ["Ga", 0.4995, 0.499, 0.9995], ["Ga", 0.669, 0.8316, 0.9999], ["Ga", 0.4977, 0.0001, 0.9982], ["Ga", 0.6618, 0.3286, 0.9984], ["Ga", 0.8311, 0.6655, 0.9994], ["Ga", 0.8344, 0.1651, 1.0], ["N", 0.1651, 0.6669, 0.0144], ["N", 0.3313, 0.9976, 0.0137], ["N", 0.1672, 0.1676, 0.0141], ["N", 0.3353, 0.5028, 0.0149], ["N", 0.5015, 0.8355, 0.0126], ["N", 0.4987, 0.3291, 0.014], ["N", 0.6661, 0.6642, 0.0144], ["N", 0.8331, 0.0002, 0.0147], ["N", 0.6656, 0.1645, 0.0127], ["N", 0.8284, 0.4961, 0.0131], ["N", 0.9975, 0.8316, 0.0141], ["N", 0.9986, 0.3333, 0.0149], ["Ga", 0.1665, 0.667, 0.0568], ["Ga", 0.3332, 0.9997, 0.0564], ["Ga", 0.1673, 0.1669, 0.0569], ["Ga", 0.3344, 0.5008, 0.0571], ["Ga", 0.5006, 0.8342, 0.0561], ["Ga", 0.5002, 0.3329, 0.0564], ["Ga", 0.6667, 0.6662, 0.0566], ["Ga", 0.8332, 0.0001, 0.0569], ["Ga", 0.6663, 0.1665, 0.056], ["Ga", 0.8319, 0.4993, 0.0563], ["Ga", 0.9995, 0.8326, 0.0567], ["Ga", 0.9996, 0.3332, 0.0571], ["N", 0.0, 0.5, 0.0708], ["N", 0.1667, 0.8333, 0.0708], ["N", 0.0, 0.0, 0.0708], ["N", 0.1667, 0.3333, 0.0708], ["N", 0.3333, 0.6667, 0.0708], ["N", 0.3333, 0.1667, 0.0708], ["N", 0.5, 0.5, 0.0708], ["N", 0.6667, 0.8333, 0.0708], ["N", 0.5, 0.0, 0.0708], ["N", 0.6667, 0.3333, 0.0708], ["N", 0.8333, 0.6667, 0.0708], ["N", 0.8333, 0.1667, 0.0708], ["Ga", 0.0, 0.5, 0.1136], ["Ga", 0.1667, 0.8333, 0.1136], ["Ga", 0.0, 0.0, 0.1136], ["Ga", 0.1667, 0.3333, 0.1136], ["Ga", 0.3333, 0.6667, 0.1136], ["Ga", 0.3333, 0.1667, 0.1136], ["Ga", 0.5, 0.5, 0.1136], ["Ga", 0.6667, 0.8333, 0.1136], ["Ga", 0.5, 0.0, 0.1136], ["Ga", 0.6667, 0.3333, 0.1136], ["Ga", 0.8333, 0.6667, 0.1136], ["Ga", 0.8333, 0.1667, 0.1136], ["N", 0.1667, 0.6667, 0.1276], ["N", 0.3333, 1.0, 0.1276], ["N", 0.1667, 0.1667, 0.1276], ["N", 0.3333, 0.5, 0.1276], ["N", 0.5, 0.8333, 0.1276], ["N", 0.5, 0.3333, 0.1276], ["N", 0.6667, 0.6667, 0.1276], ["N", 0.8333, 1.0, 0.1276], ["N", 0.6667, 0.1667, 0.1276], ["N", 0.8333, 0.5, 0.1276], ["N", 0.0, 0.8333, 0.1276], ["N", 1.0, 0.3333, 0.1276], ["Ga", 0.1667, 0.6667, 0.1705], ["Ga", 0.3333, 1.0, 0.1705], ["Ga", 0.1667, 0.1667, 0.1705], ["Ga", 0.3333, 0.5, 0.1705], ["Ga", 0.5, 0.8333, 0.1705], ["Ga", 0.5, 0.3333, 0.1705], ["Ga", 0.6667, 0.6667, 0.1705], ["Ga", 0.8333, 1.0, 0.1705], ["Ga", 0.6667, 0.1667, 0.1705], ["Ga", 0.8333, 0.5, 0.1705], ["Ga", 0.0, 0.8333, 0.1705], ["Ga", 1.0, 0.3333, 0.1705], ["N", 0.0, 0.5, 0.1845], ["N", 0.1667, 0.8333, 0.1845], ["N", 0.0, 0.0, 0.1845], ["N", 0.1667, 0.3333, 0.1845], ["N", 0.3333, 0.6667, 0.1845], ["N", 0.3333, 0.1667, 0.1845], ["N", 0.5, 0.5, 0.1845], ["N", 0.6667, 0.8333, 0.1845], ["N", 0.5, 0.0, 0.1845], ["N", 0.6667, 0.3333, 0.1845], ["N", 0.8333, 0.6667, 0.1845], ["N", 0.8333, 0.1667, 0.1845], ["Ga", 0.0, 0.5, 0.2273], ["Ga", 0.1667, 0.8333, 0.2273], ["Ga", 0.0, 0.0, 0.2273], ["Ga", 0.1667, 0.3333, 0.2273], ["Ga", 0.3333, 0.6667, 0.2273], ["Ga", 0.3333, 0.1667, 0.2273], ["Ga", 0.5, 0.5, 0.2273], ["Ga", 0.6667, 0.8333, 0.2273], ["Ga", 0.5, 0.0, 0.2273], ["Ga", 0.6667, 0.3333, 0.2273], ["Ga", 0.8333, 0.6667, 0.2273], ["Ga", 0.8333, 0.1667, 0.2273], ["N", 0.1667, 0.6667, 0.2413], ["N", 0.3333, 1.0, 0.2413], ["N", 0.1667, 0.1667, 0.2413], ["N", 0.3333, 0.5, 0.2413], ["N", 0.5, 0.8333, 0.2413], ["N", 0.5, 0.3333, 0.2413], ["N", 0.6667, 0.6667, 0.2413], ["N", 0.8333, 1.0, 0.2413], ["N", 0.6667, 0.1667, 0.2413], ["N", 0.8333, 0.5, 0.2413], ["N", 0.0, 0.8333, 0.2413], ["N", 1.0, 0.3333, 0.2413], ["H", 0.3333, 1.0, 0.2636], ["H", 0.1667, 0.1667, 0.2636], ["H", 0.3333, 0.5, 0.2636], ["H", 0.5, 0.8333, 0.2636], ["H", 0.6667, 0.6667, 0.2636], ["H", 0.6667, 0.1667, 0.2636], ["H", 0.8333, 0.5, 0.2636], ["H", 0.0, 0.8333, 0.2636], ["H", 1.0, 0.3333, 0.2636], ["Ti", 0.1559, 0.6517, 0.6742], ["O", 0.415, 0.841, 0.8934], ["Mg", 0.3272, 0.3379, 0.9393], ["O", 0.1129, 0.7672, 0.8082], ["Mg", 0.3408, 0.6183, 0.7224], ["O", 0.371, 0.8097, 0.7081], ["O", 0.6763, 0.5167, 0.6987], ["Mg", 0.1803, 0.4302, 0.7842], ["O", 0.139, 0.6485, 0.9183], ["O", 0.6713, 0.9913, 0.6968], ["O", 0.5118, 0.202, 0.694], ["O", 0.6043, 0.4639, 0.8074], ["Ti", 0.4034, 0.984, 0.8789], ["Ti", 0.8068, 0.8139, 0.933], ["Ti", 0.4487, 0.7501, 0.7913], ["Ti", 0.6391, 0.6068, 0.8305], ["Ti", 0.2095, 0.1999, 0.8355], ["O", 0.6613, 0.2067, 0.7914], ["Mg", 0.3957, 0.6554, 0.8826], ["O", 0.2735, 0.4907, 0.9103], ["O", 0.1723, 0.8344, 0.6566], ["O", 0.0018, 0.8309, 0.9169], ["Ti", 0.1522, 0.0012, 0.934], ["O", 0.8591, 0.6611, 0.6527], ["O", 0.8388, 0.6598, 0.9586], ["O", 0.0647, 0.4863, 0.8088], ["O", 0.9474, 0.3835, 0.8699], ["Ti", 0.8438, 0.4719, 0.8673], ["O", 0.0736, 0.0255, 0.8278], ["O", 0.3352, 0.1753, 0.6531], ["O", 0.4953, 0.4766, 0.9609], ["O", 0.0102, 0.3219, 0.9181], ["Mg", 0.5645, 0.2619, 0.8237], ["O", 0.9864, 0.6381, 0.854], ["Ti", 0.6828, 0.6856, 0.7122], ["O", 0.3305, 0.7479, 0.8215], ["O", 0.283, 0.0576, 0.7989], ["O", 0.8554, 0.1749, 0.96], ["Mg", 0.8565, 0.3831, 0.798], ["O", 0.399, 0.2613, 0.8491], ["Mg", 0.9985, 0.3365, 0.6767], ["O", 0.6312, 0.9063, 0.7792], ["O", 0.7021, 0.8263, 0.9614], ["Mg", 0.8442, 0.3346, 0.9378], ["O", 0.6812, 0.3708, 0.6529], ["O", 0.5276, 0.3349, 0.7497], ["O", 0.2531, 0.978, 0.7119], ["O", 0.4751, 0.008, 0.9573], ["O", 0.6727, 0.4955, 0.8652], ["O", 0.3096, 0.6648, 0.9604], ["Ti", 0.8385, 0.0102, 0.6777], ["Ti", 0.5254, 0.849, 0.677], ["O", 0.6905, 0.6744, 0.9124], ["Ti", 0.9912, 0.6622, 0.9321], ["O", 0.1451, 0.2743, 0.8621], ["O", 0.5248, 0.6911, 0.7028], ["O", 0.4876, 0.9736, 0.655], ["Mg", 0.3164, 0.8285, 0.9356], ["Mg", 0.3521, 0.0219, 0.6728], ["O", 0.815, 0.7479, 0.8207], ["O", 0.5542, 0.1424, 0.9003], ["O", 0.234, 0.897, 0.8549], ["O", 0.3554, 0.3075, 0.7019], ["Mg", 0.7852, 0.8465, 0.7833], ["Mg", 0.995, 0.8234, 0.6771], ["Ti", 0.4925, 0.408, 0.8758], ["O", 0.8496, 0.1533, 0.6539], ["O", 0.549, 0.6846, 0.81], ["Mg", 0.1817, 0.1954, 0.675], ["O", 0.4822, 0.5582, 0.8623], ["Ti", 0.9347, 0.1802, 0.7435], ["O", 0.998, 0.4988, 0.9604], ["Mg", 0.6541, 0.5023, 0.9361], ["Mg", 0.6729, 0.1811, 0.7067], ["O", 0.8335, 0.844, 0.6982], ["Ti", 0.3229, 0.9366, 0.8174], ["Ti", 0.9748, 0.1392, 0.9351], ["O", 0.7574, 0.1457, 0.7434], ["O", 0.1468, 0.3265, 0.6547], ["Ti", 0.1257, 0.0712, 0.7808], ["O", 0.2137, 0.567, 0.8625], ["O", 0.4878, 0.0734, 0.7395], ["O", 0.875, 0.5349, 0.768], ["O", 0.0125, 0.5092, 0.6524], ["O", 0.6515, 0.307, 0.956], ["O", 0.3025, 0.0001, 0.9132], ["O", 0.176, 0.3585, 0.9621], ["Ti", 0.1063, 0.3925, 0.8818], ["O", 0.3394, 0.607, 0.7659], ["O", 0.1538, 0.8329, 0.9591], ["Ti", 0.6003, 0.057, 0.7696], ["O", 0.971, 0.1556, 0.7035], ["O", 0.0023, 0.0024, 0.6569], ["O", 0.7648, 0.3709, 0.8352], ["O", 0.8492, 0.3694, 0.6999], ["O", 0.6666, 0.8534, 0.6531], ["O", 0.4781, 0.3422, 0.9128], ["Ti", 0.4997, 0.3546, 0.6757], ["Ti", 0.3168, 0.8925, 0.7355], ["O", 0.2231, 0.1444, 0.7491], ["O", 0.48, 0.0513, 0.8393], ["Ti", 0.0194, 0.7217, 0.7739], ["O", 0.9995, 0.8732, 0.7709], ["O", 0.4012, 0.9025, 0.7779], ["O", 0.199, 0.2678, 0.7999], ["O", 0.152, 0.1549, 0.9192], ["O", 0.4902, 0.476, 0.6517], ["O", 0.8447, 0.501, 0.9126], ["O", 0.0079, 0.0069, 0.9609], ["Mg", 0.6738, 0.5026, 0.7672], ["O", 0.325, 0.1547, 0.9587], ["Ti", 0.4016, 0.2009, 0.7299], ["Ti", 0.488, 0.1571, 0.9352], ["Ti", 0.1383, 0.6268, 0.8345], ["O", 0.1468, 0.7282, 0.7484], ["O", 0.705, 0.6852, 0.751], ["Ti", 0.8228, 0.5068, 0.6782], ["Ti", 0.1732, 0.5093, 0.9413], ["Mg", 0.9965, 0.5112, 0.7303], ["O", 0.9933, 0.6501, 0.6973], ["Mg", 0.0136, 0.8269, 0.8393], ["O", 0.1542, 0.5331, 0.7026], ["O", 0.9457, 0.0698, 0.7711], ["O", 0.8607, 0.9958, 0.9143], ["O", 0.325, 0.6881, 0.6549], ["O", 0.0302, 0.3622, 0.7538]]}, "definitions": "The barrier for holes is the channel's valence edge less the insulator's, and that for electrons is the insulator's conduction edge less the channel's. By our own rule, the glass's valence edge passes over one filled level for every 20 anions, which in oxides usually puts it 0.2 to 0.7 eV under the highest, and with nitrogen can put it further. Its conduction edge passes over up to as many empty levels that are spread over fewer than ten atoms.", "notes_on_the_results": {"known_limit": "Against 12 measured cases on GaN and SiC, ten of this method's conduction edges were within about 0.8 eV, as often high as low. MgO's was about 3 eV too low, and that of an oxide of Al and Ti 1.5 eV too high. So a change in the barrier for electrons between insulators was no better than predicting none. "}, "run_times": ["r²SCAN and HSE06 on the channel's crystal (4 atoms): 11 s on 16 vCPUs (Intel Xeon).", "melt, quench and vibrations of the glass with PET-MAD, 6 runs (112 atoms): 1,407 to 3,600 s each on 4 vCPUs (AMD EPYC, Intel Xeon).", "r²SCAN relaxation of the glass in the DFT code, 6 runs (112 atoms): 219 to 742 s each on 16 vCPUs (AMD EPYC, Intel Xeon).", "levels of the glass in the DFT code, once with HSE06 and twice with dielectric-dependent PBE0, 6 runs (112 atoms): 302 to 437 s each on 16 vCPUs (AMD EPYC).", "melt and quench of the insulator on the channel with PET-MAD, 10 runs (294 atoms): 836 to 1,898 s each on 16 vCPUs (AMD EPYC, Intel Xeon).", "r²SCAN relaxation of the stack in the DFT code, 10 runs (384 atoms): 339 to 1,080 s each on 16 vCPUs (AMD EPYC, Intel Xeon)."]}